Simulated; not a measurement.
{"material": "I4/mmm In(110) on I23 Bi₁₂GeO₂₀(100)", "family": "metals on semiconductors and insulators", "design": {"substrate": "Bi12GeO20", "film": "In", "fit": 1}, "method": "One abrupt interface between two stoichiometric slabs in vacuum, at 0 K, with the film strained to the substrate. Indices are on the axes of each space group's standard setting. Each crystal was relaxed beforehand in r²SCAN+rVV10 in VASP. The learned potential PET-MAD ranked its faces and endings, and with D3 chose the arrangement, and but for magnetic metals and some other magnets set the film's thinning and inner displacements and each slab's far face, which DFT holds as they are. r²SCAN+rVV10 in our DFT code (PAW, 480 eV, dipole correction) relaxed up to 6 Å on each side of the interface, and the same atoms of each slab alone, for up to three pairs of endings. The values are those of the pair with the highest work of separation less the cost of its two cuts, which is the potential's less what the bare slabs gain in DFT. Band edges are those of the unstrained bulk crystals in HSE06, plus any spin–orbit shift, lined up by the atoms' potentials in each slab's middle, and followed to the interface along any field there. The spin–orbit shifts of Bi₁₂GeO₂₀ are HSE06's own, on that build. They're how far the whole zone's edges move, against the mean potential, when the coupling is turned on.", "check_against_measurements": {"summary": "The barriers were compared with published measurements on 249 pairs, whatever face was measured and with a pair's two barriers related by its measured gap, and were 0.45 eV off for electrons and 0.53 for holes (root mean square), with the largest misses on wide gaps. Their differences between two substrates under one metal beat predicting none, though for electrons only narrowly without the gaps of over 5 eV, but those between two metals on one substrate didn't: they were 0.44 eV off against 0.38, though 70% of those measured at 0.2 eV or more had the right sign. The works were compared with those of 62 pairs, mostly from liquid drops on ceramics or glass and then raised by 28% (the median by which the solid metals' calculated surface energies exceed their liquids' measured surface tensions), and were 0.76 J/m² too high on average, most of all on nitrides, SiC and diamond, and their differences were worse than predicting none (1.04 against 0.54 J/m²). The dipole is unchecked. Where two metals' barriers were calculated to differ by 0.65 eV or more, the measured difference was typically a third of that, so a ranking of metals is the calculation's, and may not hold in real contacts. The 25 electron barriers that were calculated at 0.6 eV or less, with 1.5 eV or more for holes, were 0.5 eV too low on average. About a fifth of the library was added after this comparison: most of its magnets, ordered alloys and semimetals, every crystal of over 24 atoms, and those with Pr, Nd or a noble gas. Eleven electron barriers with those metals, seven of them Cr's, were then 0.77 eV off, or 0.43 without Cr on BN, which was 2.2 eV too low. Three more were stopped unfinished.", "properties": {"electron barrier": {"bar": "missed, with an error in a change of substrate of 0.63 eV, against a bar of 0.40 and 1.31 for predicting no change", "least_change_taken_as_resolved": "0.65 eV"}, "hole barrier": {"bar": "missed, with an error in a change of substrate of 0.80 eV, against a bar of 0.40 and 1.71 for predicting no change", "least_change_taken_as_resolved": "0.8 eV"}}, "failed": {"a barrier's change between two metals on one substrate": "an error of 0.44 eV, against a bar of 0.40 and 0.38 for predicting no change", "work of separation": "an error in a change of 1.04 J/m², against a bar of 0.45 and 0.54 for predicting no change"}}, "known_limit": "Against measurements of liquid metals on crystals with a gap, this method's works of separation did worse than predicting no change. They are those of ideal, clean faces, and can be many times the measured ones, above all on diamond, SiC and nitrides.", "warnings": ["Only those faces of Bi₁₂GeO₂₀ that have small cells were tried, so it may have one of lower energy.", "Nothing tests how far the two crystals would react in time, or whether this interface could be grown. Other faces, endings or oxygen contents can give very different values."], "caution": "Some of these results are doubtful; see the notes after them.", "substrate": {"formula": "Bi12GeO20", "space_group": "I23", "lattice_lengths_A": [10.113, 10.113, 10.113], "face": "(100)", "cells_in_the_ending": 1, "outer_planes_before_relaxing": "O₂, Bi₂GeO₄ at 1.0 Å, Bi₂ at 1.2 Å, O₂ at 2.0 Å", "on_the_relaxed_bare_face": "each element's outermost atom lies at a depth of 0.0 Å for O, 0.8 Å for Bi and 0.8 Å for Ge", "hse06_gap_eV": 3.22, "r2scan_rvv10_gap_without_spin_orbit_coupling_eV": 2.82, "spin_orbit_coupling_included": true, "bare_ionisation_energy_eV": 6.68, "bare_electron_affinity_eV": 3.46}, "film": {"formula": "In", "space_group": "I4/mmm", "lattice_lengths_A": null, "face": "(110)", "cells_in_the_ending": 1, "outer_planes_before_relaxing": "In, In at 2.3 Å", "note": "The lattice lengths are the unstrained crystal's, and the bare levels the strained film's.", "bare_work_function_eV": 4.07}, "fit": null, "values": {"electron_barrier_eV": null, "hole_barrier_eV": null, "work_of_separation_J_per_m2": null, "shortest_distance_across_A": null, "interface_dipole_eV": null}, "standard_errors": {"electron_barrier_eV": null, "hole_barrier_eV": null, "interface_dipole_eV": null, "shortest_distance_across_A": null}, "definitions": {"electron_barrier_eV": "The substrate's conduction edge less the Fermi level.", "hole_barrier_eV": "The Fermi level less the substrate's valence edge.", "work_of_separation_J_per_m2": "The energy to part the interface into two relaxed slabs, with the film still strained.", "shortest_distance_across_A": "The shortest distance between an atom of the substrate and one of the film.", "interface_dipole_eV": "How far joining raises the film's levels against the substrate's, from where a common vacuum level puts them.", "standard_errors": "Rough allowances for tied endings, a field in a slab, charge in r²SCAN's bands or a semimetal's gap on the k-mesh. They aren't statistical, and leave out the method's own error."}, "search": ["Bi₁₂GeO₂₀ ends, before relaxing and in one cell of its face, in O₂, Bi₂GeO₄ at 1.0 Å, Bi₂ at 1.2 Å, O₂ at 2.0 Å"], "other_endings": null, "bonding": null, "structure": {"cell_A": [[10.113, 0.0, 0.0], [0.0, 10.113, 0.0], [0.0, 0.0, 44.8]], "symbols": "O O Bi Bi Bi Bi O O O O O O O O Bi Bi Bi Bi O O O O Bi Bi O O Ge O O Bi Bi O O O O Bi Bi Bi Bi O O O O O O O O Bi Bi Bi Bi O O O O Bi Bi O O Ge O O Bi Bi O O O O Bi Bi Bi Bi O O O O O O O O Bi Bi Bi Bi O O O O Bi Bi O O Ge O O Bi Bi O O O O Bi Bi Bi Bi O O O O O O O O Bi Bi Bi Bi O O O O Bi Bi O O Ge O O Bi Bi O O In In In In In In In In In In In In In In In In In In In In In In In In In In In In In In In In In In In In In In In In In In In In In", "substrate_atoms": 132, "positions_from_the_learned_potential_A": [[3.46, 5.05, 7.04], [6.66, 5.07, 7.04], [3.26, 9.84, 7.54], [6.85, 0.26, 7.54], [5.0, 3.39, 7.49], [5.12, 6.71, 7.49], [2.2, 8.01, 7.86], [7.9, 2.1, 7.86], [9.89, 6.39, 7.99], [0.22, 3.73, 7.99], [4.97, 8.84, 8.19], [5.14, 1.27, 8.18], [6.97, 7.02, 8.75], [3.15, 3.09, 8.74], [9.82, 1.91, 8.81], [0.29, 8.21, 8.81], [8.16, 5.16, 8.55], [1.96, 4.95, 8.54], [7.63, 9.94, 9.41], [2.48, 0.17, 9.41], [4.24, 6.19, 9.5], [5.87, 3.92, 9.51], [3.27, 1.91, 10.54], [6.84, 8.2, 10.54], [1.32, 7.56, 10.58], [8.79, 2.55, 10.58], [5.06, 5.06, 10.6], [8.78, 7.54, 10.83], [1.33, 2.57, 10.83], [6.85, 1.76, 10.84], [3.26, 8.35, 10.84], [3.98, 4.14, 11.63], [6.13, 5.97, 11.64], [7.65, 0.16, 12.07], [2.47, 9.96, 12.06], [8.29, 4.9, 12.45], [1.82, 5.21, 12.45], [9.96, 8.34, 12.5], [0.15, 1.77, 12.5], [7.04, 3.08, 12.66], [3.08, 7.04, 12.66], [4.93, 1.35, 13.18], [5.18, 8.76, 13.18], [9.99, 3.71, 13.24], [0.12, 6.4, 13.24], [1.98, 1.98, 13.76], [8.13, 8.13, 13.76], [4.9, 6.83, 13.91], [5.21, 3.29, 13.91], [3.23, 0.15, 13.97], [6.88, 9.96, 13.97], [2.56, 4.93, 14.39], [7.56, 5.18, 14.39], [9.09, 1.02, 14.71], [1.02, 9.09, 14.71], [8.34, 6.88, 15.58], [1.77, 3.23, 15.58], [6.4, 2.5, 15.61], [3.71, 7.61, 15.61], [0.0, 0.0, 15.74], [3.71, 2.5, 15.86], [6.4, 7.61, 15.86], [1.77, 6.88, 15.89], [8.34, 3.23, 15.89], [9.09, 9.09, 16.76], [1.02, 1.02, 16.76], [2.56, 5.18, 17.08], [7.56, 4.93, 17.08], [3.23, 9.96, 17.51], [6.88, 0.15, 17.51], [4.9, 3.29, 17.56], [5.21, 6.83, 17.56], [1.98, 8.13, 17.72], [8.13, 1.98, 17.72], [9.99, 6.4, 18.24], [0.12, 3.71, 18.24], [4.93, 8.76, 18.29], [5.18, 1.35, 18.29], [7.04, 7.04, 18.81], [3.08, 3.08, 18.81], [9.96, 1.77, 18.97], [0.15, 8.34, 18.97], [8.29, 5.21, 19.02], [1.82, 4.9, 19.02], [7.61, 9.99, 19.44], [2.5, 0.12, 19.44], [4.03, 6.08, 19.77], [6.08, 4.03, 19.77], [3.29, 1.82, 20.64], [6.83, 8.29, 20.64], [1.35, 7.56, 20.67], [8.76, 2.56, 20.67], [5.06, 5.06, 20.79], [8.76, 7.56, 20.92], [1.35, 2.56, 20.92], [6.83, 1.82, 20.94], [3.29, 8.29, 20.94], [4.01, 4.04, 21.79], [6.09, 6.03, 21.86], [7.54, 0.15, 22.19], [2.5, 9.97, 22.17], [8.22, 4.93, 22.49], [1.83, 5.29, 22.59], [10.01, 8.36, 22.57], [0.15, 1.75, 22.56], [7.0, 3.13, 22.73], [3.06, 7.04, 22.78], [4.9, 1.33, 23.32], [5.1, 8.73, 23.39], [9.8, 3.61, 23.46], [0.1, 6.43, 23.37], [1.95, 1.99, 23.85], [8.16, 8.2, 23.79], [4.83, 6.79, 24.16], [5.11, 3.3, 23.96], [3.15, 0.11, 24.15], [6.75, 9.97, 24.12], [2.66, 4.87, 24.45], [7.64, 5.17, 24.53], [9.07, 1.18, 24.87], [0.94, 9.26, 24.68], [8.43, 7.04, 25.54], [1.86, 3.25, 25.61], [6.51, 2.56, 25.58], [3.7, 7.52, 25.91], [0.01, 0.09, 25.82], [3.8, 2.56, 25.86], [6.44, 7.64, 25.8], [1.77, 6.93, 26.71], [8.49, 3.25, 25.54], [9.05, 9.11, 26.7], [1.05, 1.13, 26.78], [8.56, 5.18, 37.76], [0.13, 3.49, 35.46], [8.56, 5.18, 33.19], [0.28, 3.44, 30.86], [8.81, 5.12, 28.6], [1.81, 5.18, 37.76], [3.5, 3.49, 35.46], [1.81, 5.18, 33.19], [3.76, 3.16, 30.82], [2.24, 4.84, 28.82], [5.19, 5.18, 37.76], [6.87, 3.49, 35.46], [5.18, 5.18, 33.19], [6.96, 3.68, 31.0], [5.48, 5.14, 28.73], [8.56, 1.81, 37.76], [0.13, 0.12, 35.46], [8.56, 1.81, 33.19], [0.2, 0.12, 31.03], [8.34, 1.97, 28.86], [1.81, 1.81, 37.76], [3.5, 0.12, 35.46], [1.81, 1.81, 33.19], [4.69, 0.15, 28.93], [1.85, 1.49, 28.79], [5.19, 1.81, 37.76], [6.87, 0.12, 35.46], [5.18, 1.81, 33.19], [6.68, 0.26, 31.03], [5.29, 2.51, 27.4], [8.56, 8.55, 37.76], [0.13, 6.86, 35.46], [8.56, 8.55, 33.19], [0.23, 6.74, 30.84], [8.62, 8.96, 28.82], [1.81, 8.55, 37.76], [3.5, 6.86, 35.46], [1.81, 8.55, 33.19], [3.76, 6.78, 30.99], [2.15, 8.54, 29.18], [5.19, 8.55, 37.76], [6.87, 6.86, 35.46], [5.18, 8.55, 33.19], [7.06, 7.05, 30.68], [5.2, 7.8, 27.5]], "relaxed_positions_A": [[3.46, 5.05, 7.04], [6.66, 5.07, 7.04], [3.26, 9.84, 7.54], [6.85, 0.26, 7.54], [5.0, 3.39, 7.49], [5.12, 6.71, 7.49], [2.2, 8.01, 7.86], [7.9, 2.1, 7.86], [9.89, 6.39, 7.99], [0.22, 3.73, 7.99], [4.97, 8.84, 8.19], [5.14, 1.27, 8.18], [6.97, 7.02, 8.75], [3.15, 3.09, 8.74], [9.82, 1.91, 8.81], [0.29, 8.21, 8.81], [8.16, 5.16, 8.55], [1.96, 4.95, 8.54], [7.63, 9.94, 9.41], [2.48, 0.17, 9.41], [4.24, 6.19, 9.5], [5.87, 3.92, 9.51], [3.27, 1.91, 10.54], [6.84, 8.2, 10.54], [1.32, 7.56, 10.58], [8.79, 2.55, 10.58], [5.06, 5.06, 10.6], [8.78, 7.54, 10.83], [1.33, 2.57, 10.83], [6.85, 1.76, 10.84], [3.26, 8.35, 10.84], [3.98, 4.14, 11.63], [6.13, 5.97, 11.64], [7.65, 0.16, 12.07], [2.47, 9.96, 12.06], [8.29, 4.9, 12.45], [1.82, 5.21, 12.45], [9.96, 8.34, 12.5], [0.15, 1.77, 12.5], [7.04, 3.08, 12.66], [3.08, 7.04, 12.66], [4.93, 1.35, 13.18], [5.18, 8.76, 13.18], [9.99, 3.71, 13.24], [0.12, 6.4, 13.24], [1.98, 1.98, 13.76], [8.13, 8.13, 13.76], [4.9, 6.83, 13.91], [5.21, 3.29, 13.91], [3.23, 0.15, 13.97], [6.88, 9.96, 13.97], [2.56, 4.93, 14.39], [7.56, 5.18, 14.39], [9.09, 1.02, 14.71], [1.02, 9.09, 14.71], [8.34, 6.88, 15.58], [1.77, 3.23, 15.58], [6.4, 2.5, 15.61], [3.71, 7.61, 15.61], [0.0, 0.0, 15.74], [3.71, 2.5, 15.86], [6.4, 7.61, 15.86], [1.77, 6.88, 15.89], [8.34, 3.23, 15.89], [9.09, 9.09, 16.76], [1.02, 1.02, 16.76], [2.56, 5.18, 17.08], [7.56, 4.93, 17.08], [3.23, 9.96, 17.51], [6.88, 0.15, 17.51], [4.9, 3.29, 17.56], [5.21, 6.83, 17.56], [1.98, 8.13, 17.72], [8.13, 1.98, 17.72], [9.99, 6.4, 18.24], [0.12, 3.71, 18.24], [4.93, 8.76, 18.29], [5.18, 1.35, 18.29], [7.04, 7.04, 18.81], [3.08, 3.08, 18.81], [9.96, 1.77, 18.97], [0.15, 8.34, 18.97], [8.29, 5.21, 19.02], [1.82, 4.9, 19.02], [7.61, 9.99, 19.44], [2.5, 0.12, 19.44], [4.03, 6.08, 19.77], [6.08, 4.03, 19.77], [3.29, 1.82, 20.64], [6.83, 8.29, 20.64], [1.35, 7.56, 20.67], [8.76, 2.56, 20.67], [5.06, 5.06, 20.79], [8.76, 7.56, 20.92], [1.35, 2.56, 20.92], [6.83, 1.82, 20.94], [3.29, 8.29, 20.94], [4.02, 4.02, 21.78], [6.07, 6.05, 21.84], [7.52, 0.13, 22.16], [2.5, 9.98, 22.16], [8.23, 4.89, 22.56], [1.78, 5.3, 22.56], [10.01, 8.38, 22.57], [0.12, 1.8, 22.56], [7.04, 3.07, 22.76], [3.04, 7.07, 22.77], [4.88, 1.34, 23.29], [5.11, 8.73, 23.33], [9.98, 3.71, 23.35], [0.1, 6.46, 23.37], [1.94, 1.97, 23.82], [8.18, 8.22, 23.78], [4.81, 6.78, 24.1], [5.13, 3.3, 23.97], [3.16, 0.13, 24.13], [6.74, 9.93, 24.1], [2.66, 4.86, 24.39], [7.55, 5.23, 24.51], [9.09, 1.18, 24.98], [0.93, 9.26, 24.71], [8.42, 6.98, 25.49], [1.77, 3.28, 25.52], [6.39, 2.46, 25.66], [3.71, 7.55, 25.88], [0.05, 0.07, 25.89], [3.72, 2.56, 25.77], [6.45, 7.72, 25.69], [1.76, 7.0, 26.67], [8.38, 3.04, 25.94], [9.15, 9.09, 26.83], [1.1, 1.14, 26.81], [8.46, 5.54, 37.93], [0.03, 3.85, 35.64], [8.46, 5.54, 33.36], [0.7, 3.42, 30.59], [9.11, 5.22, 28.55], [1.71, 5.54, 37.93], [3.4, 3.85, 35.64], [1.71, 5.54, 33.36], [3.82, 3.91, 31.15], [2.77, 4.82, 28.52], [5.09, 5.54, 37.93], [6.77, 3.85, 35.64], [5.08, 5.54, 33.36], [7.05, 3.92, 31.11], [5.9, 5.11, 28.56], [8.46, 2.17, 37.93], [0.03, 0.48, 35.64], [8.46, 2.17, 33.36], [0.17, 0.35, 31.02], [8.15, 2.17, 28.93], [1.71, 2.17, 37.93], [3.4, 0.48, 35.64], [1.71, 2.17, 33.36], [4.89, 0.01, 28.95], [2.14, 1.38, 28.69], [5.09, 2.17, 37.93], [6.77, 0.48, 35.64], [5.08, 2.17, 33.36], [6.58, 0.62, 31.22], [5.06, 2.48, 27.42], [8.46, 8.91, 37.93], [0.03, 7.22, 35.64], [8.46, 8.91, 33.36], [0.27, 6.68, 30.9], [8.37, 9.24, 28.82], [1.71, 8.91, 37.93], [3.4, 7.22, 35.64], [1.71, 8.91, 33.36], [4.2, 7.1, 30.86], [2.12, 8.49, 29.27], [5.09, 8.91, 37.93], [6.77, 7.22, 35.64], [5.08, 8.91, 33.36], [7.24, 7.16, 30.72], [5.25, 7.75, 27.41]], "largest_force_eV_per_A": 0.067}, "notes_on_the_results": {"warnings": ["The joined cell has rearranged, moving an atom of In in In by 2.6 Å, and another search could end elsewhere.", "The calculated cell of In differs in shape from its measured one by over 5%, so the fit and the strains may not be the real crystal's.", "In the joined cell, through much of the slab of In, some distances between neighbours have changed by about 0.5 Å beyond any strain, so it may no longer have the structure that is named.", "The comparison with measurements had no search of the whole zone, and took every spin–orbit shift from r²SCAN, so it doesn't test how the edges of Bi₁₂GeO₂₀ are found here.", "Another pair of endings ties with the first, in this ranking or in the potential's alone, so its values could have come first."], "why_null": "Values of lattice_lengths_A, electron_barrier_eV, hole_barrier_eV, work_of_separation_J_per_m2, shortest_distance_across_A, interface_dipole_eV, other_endings, bonding and fit that aren't known to be sound are left out."}, "run_times": ["structure search with the learned potential PET-MAD and D3 (177 atoms): 561 s on 16 vCPUs (AMD EPYC).", "r²SCAN+rVV10 potentials and edges of a bulk crystal in our DFT code (33 atoms): 10 s on 16 vCPUs (AMD EPYC).", "HSE06 band edges of a bulk crystal in our DFT code (33 atoms): 19 s on 60 vCPUs (AMD EPYC).", "r²SCAN+rVV10 relaxation of a slab in our DFT code, 6 runs (45 to 177 atoms): 38 to 1,436 s each on 16 vCPUs (AMD EPYC).", "r²SCAN+rVV10 single point of a slab in our DFT code, 2 runs (177 atoms): 241 to 456 s each on 60 vCPUs (AMD EPYC, Intel Xeon).", "r²SCAN+rVV10 single point of a slab in our DFT code, 3 runs (45 to 132 atoms): 20 to 259 s each on 16 vCPUs (AMD EPYC).", "HSE06 band edges of Bi₁₂GeO₂₀, at listed points and over the zone, in our DFT code (33 atoms): 41 s on 16 vCPUs (AMD EPYC).", "HSE06 band edges of Bi₁₂GeO₂₀ over the zone, without and with spin–orbit coupling, each started from r²SCAN, in our DFT code (33 atoms): 782 s on 16 vCPUs (Intel Xeon)."]}